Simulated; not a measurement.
{"formula": "NpSn3", "space_group": "Pm-3m", "property": "Mössbauer parameters", "of": {"nucleus": "119Sn"}, "method": {"name": "r²SCAN", "program": "dft", "known_error": "In our tests its isomer shifts missed 27 measured ones by 0.12 mm/s on average, and its splittings were typically a quarter off, and too large for tin(II)."}, "notes": ["The parameters are for atoms at rest. Velocities are for the γ ray of 23.87 keV. The splitting has the sign of eQVzz, for the excited level's tabulated quadrupole moment Q of −132 mb (Stone, IAEA, INDC(NDS)-0833, 2021).", "The hyperfine field rests on the calculated magnetic order, leaves out its orbital and dipolar parts, and isn't given as a value. At Sb in Pd₂MnSb it was 15% too large (Phys. Rev. C 13, OSTI 7362589).", "The isomer shift is against CaSnO₃ or SnO₂, from the density at the nucleus by a straight line that is fitted to the measured shifts of 27 sites. How well it ranks similar crystals hasn't been tested.", "Spin–orbit coupling is left out, which can move the gradients at and beside Np and Sn. In our tests it moved some heavy elements' by next to nothing, and Bi's in Bi₂Se₃ by over half.", "The gradients are those of the magnetic state, whose order, uneven filling of the orbitals or slight distortion can give a site a gradient or an asymmetry that the structure's symmetry forbids.", "A range runs over a site's atoms, which the magnetic state makes differ.", "The remaining notes are on the crystal's structure and ground state.", "r²SCAN puts grey tin, the reference for Sn, about 0.1 eV per atom too far below white tin, the metal (against the real difference in Mehl et al., arXiv:2010.07168). So a metal's formation energy can be about 0.1 eV too high for each Sn atom, as our fit to measured intermetallics also finds, with a wide scatter. That changes its energy above the hull only where elemental Sn is a competing phase.", "A partly filled 5f shell has several states in r²SCAN, and a calculation can end in one that is up to 0.1 eV per atom above the lowest, with another gap and another ranking of the magnetic orders. In our tests, r²SCAN's volumes for metals with moments on uranium, plutonium or americium ran from 6% too small to 15% too large.", "The ground state's moments on neptunium are the spins alone, without the orbital moments that spin–orbit coupling brings. The real moments on neptunium, and their order, may be quite different, and in many such metals they vanish.", "DFT can miss strong correlation in the 5f bands of neptunium, so the real states at the Fermi level may be quite different.", "r²SCAN can give a metal moments that are too large, or that the real one lacks, and can choose the wrong order."], "caution": "The crystal's structure or ground state is in some doubt; see the notes after the results.", "values": {"sites": {"Sn": {"isomer_shift_mm_per_s": {"from": 2.33, "to": 2.38}, "quadrupole_splitting_mm_per_s": {"from": -1.48, "to": -1.44}, "Vzz_1e21_V_per_m2": 17.7, "asymmetry": {"from": 0.0, "to": 0.15}, "Vzz_axis": "along ⟨100⟩", "contact_hyperfine_field_T": null}}}, "structure": {"cell": {"a": 4.682}, "sites": [["Np", "1a", 0, 0, 0], ["Sn", "3c", 0, 0.5, 0.5]], "relaxed_in": "r²SCAN", "starting_structure": "a measured one from the Crystallography Open Database"}, "ground_state": {"method": "r²SCAN", "program": "dft", "energy_above_hull_meV_per_atom": 1, "magnetic_order": "antiferromagnetic"}, "notes_on_the_results": {"notes": ["At Sn the calculation gives a contact hyperfine field of size 0.0 to 43.3 T.", "By Löwdin's projections, Sn's valence shell holds 1.44 s and 2.46 p electrons, of which the p orbital along the axis of Vzz holds 0.71 electrons, and the two across it 0.88 each on average. These counts move charge from anions to cations, so they compare only between sites with like neighbours, and to about 0.03 electron. In our tests an imbalance of under 0.2 electron followed the gradient poorly. In a few test crystals an s electron was worth about +3.6 mm/s of shift, and a p electron −0.4.", "The remaining notes are on the crystal's structure and ground state.", "In its magnetic order, a distortion strains the crystal by up to 0.7%, which is averaged out in the structure that is given."]}, "run_times": {"this_property": ["r²SCAN single point with electric field gradients, 2 runs (8 atoms, spin-polarised): 22 s (968 k-points) and 34 s (1,960 k-points) on 16 vCPUs (AMD EPYC).", "r²SCAN single point (8 atoms, 432 k-points, spin-polarised): 46 s on 4 vCPUs (AMD EPYC).", "Together these used 18 vCPU-minutes."]}}